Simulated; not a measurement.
{"formula": "V3Pt", "space_group": "Pm-3n", "property": "magnetic moments under pressure", "method": {"name": "r²SCAN, from cells of slightly less and more volume with the shape and atoms relaxed, at 0 K", "program": "dft", "known_error": "In our tests of r²SCAN on three strongly magnetic metals, the net moment's fall with pressure was within 12% of the measured one in two of them, but three times too small in YFe₂, and in 29 crystals whose d ln m/d ln V was 1 or more, another meta-GGA found no magnetic order in half, and typically differed by a factor of two in the rest."}, "notes": ["The values leave out spin–orbit coupling.", "The remaining notes are on the crystal's structure and ground state.", "r²SCAN can give a metal moments that are too large, or that the real one lacks, and can choose the wrong order."], "values": {"log_moment_slope_with_log_volume": 5.63, "hydrostatic_bulk_modulus_GPa": 214}, "structure": {"cell": {"a": 4.794}, "sites": [["V", "6c", 0.25, 0, 0.5], ["Pt", "2a", 0, 0, 0]], "relaxed_in": "r²SCAN", "starting_structure": "a measured one from the Crystallography Open Database"}, "ground_state": {"method": "r²SCAN", "program": "dft", "energy_above_hull_meV_per_atom": 0, "magnetic_order": "antiferromagnetic"}, "notes_on_the_results": {"notes": ["With 2% less and more volume (steps of 0.02 in ln V), and the shape and atoms relaxed, in the same magnetic order, the pressure changes by +4.49 and −4.07 GPa, which is a bulk modulus of 214 GPa.", "The integral of the spin density's size, which is 0.47 μB per atom, changes by −11.17% when squeezed and by +11.35% when stretched, so d ln m/d ln V is 5.63."]}, "run_times": {"this_property": ["r²SCAN relaxation in a fixed cell, 6 runs (8 atoms, 864 k-points, spin-polarised): from 38 s (1 step) to 3.1 min (4 steps) on 16 vCPUs, summing to 11 min."]}}